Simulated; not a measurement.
{"formula": "SiC", "space_group": "P6_3mc", "property": "point defect", "of": {"defect": "interstitial Li"}, "method": {"name": "r²SCAN supercell at one k-point, searched from several starting structures in PBEsol, corrected for its size, and set against HSE06's band edges, with the energies of the states that are stable or nearly so from a larger supercell of 304 atoms", "program": "VASP 6.6.1, with our DFT code for the band edges and the permittivity, and pydefect 0.10.1 for the correction", "known_error": "This sort of defect wasn't checked systematically, but donors' levels deeper than 0.1 eV were 0.4 eV from measured ones on average, and anion vacancies' 0.6 eV; formation energies were 0.5 eV off for Schottky and Frenkel pairs, nearly all in halides, and a like calculation of neutral oxygen vacancies was 0.8 eV off; those tests had no larger supercell."}, "notes": ["Charges from +1 to −1 were calculated, in a supercell of 144 atoms whose images lie 9.2 Å apart. There, at one mean-value k-point, away from Γ, VASP relaxed 33 defect structures with PBEsol, and then, with r²SCAN, the best at each charge that the defect held. A relaxation stops, often at its first step in the second functional, once it is predicted to gain under 4 meV more in the first or 8 meV in the second, and that gain is counted. One that runs out of steps may have up to 50 meV left. The size correction (after Kumagai and Oba) uses a static permittivity of 9.8 to 10.1 by axis.", "Only its likeliest places were calculated, so a lower one may have been missed. Only the nearest neighbours are listed, so longer bonds may be left out. HSE06 often makes so wide a gap too narrow, by a few tenths of an eV or, in the widest, by over 2 eV, so levels may lie further from one edge or both than is given, and one just inside the true gap may be missed. The edges' error also passes into the formation energies of charged states, and of those with a shallow or localised carrier.", "The remaining notes are on the crystal's structure and ground state.", "The gap in r²SCAN is typically 20 to 30% too narrow, by our tests."], "caution": "Some of these results are doubtful; see the notes after them.", "values": {"host_band_gap_eV": 2.66, "stable_charges": null, "transition_levels": [{"charges": "+1/0", "above_valence_band_eV": null, "below_conduction_band_eV": null}], "formation_energy_with_fermi_level_at_valence_band_top_eV": {"+1": -0.19, "0": null, "-1": 5.82}, "formation_energy_with_fermi_level_in_mid_gap_eV": 1.14, "growth_for_these_energies": {"favours_the_defect": "most", "chemical_potentials_from_elements_at_0_K_eV": {"Li": -0.17}, "in_equilibrium_with": ["solid Li₄C₃ from OQMD", "solid Li₁₃Si₄ from the Materials Project"]}}, "structure": {"cell": {"a": 3.079, "c": 20.137}, "sites": [["Si", "2a", 0, 0, 0], ["Si", "2b", "1/3", "2/3", 0.1249], ["Si", "2b", "1/3", "2/3", 0.3751], ["Si", "2b", "1/3", "2/3", 0.75], ["C", "2a", 0, 0, 0.0938], ["C", "2b", "1/3", "2/3", 0.2186], ["C", "2b", "1/3", "2/3", 0.4688], ["C", "2b", "1/3", "2/3", 0.844]], "relaxed_in": "r²SCAN", "starting_structure": "a measured one from the Crystallography Open Database"}, "ground_state": {"method": "r²SCAN", "program": "our DFT code", "energy_above_hull_meV_per_atom": 0, "magnetic_order": "none"}, "notes_on_the_results": {"notes": ["Aligned by the mean electrostatic potential, HSE06's valence-band top lies 0.49 eV below r²SCAN's, and its conduction-band bottom 0.02 eV above r²SCAN's, whose gap is 2.14 eV with the supercell's settings. Unless it is said below, a deep level stays put while those edges move, so its depth changes by that edge's shift.", "With r²SCAN, VASP also relaxed the states that are stable or nearly so in a larger supercell, of 304 atoms whose images lie 13.4 Å apart, and corrected them likewise. That changed their energies by −0.01 eV at +1. The results include those changes, while the structures and the energy of any state that wasn't run there are the first cell's. Counting from the valence-band top, the first cell alone gave (+1/0) shallow, about 0.053 eV from the conduction-band bottom by a hydrogen-like model. Not all of that is settled.", "Not every state passed its checks in the larger supercell: at a charge of 0, a carrier spread further into the band's own states there. So that cell gives no settled energy at a charge of 0. Any figure for that charge is only rough, and takes its change from the nearest states that passed, as −0.01 eV at 0. That leaves the list of stable charges and the level (+1/0) unsettled.", "The level (+1/0) isn't settled, and came out shallow: a hydrogen-like model with a calculated band mass of 0.38 free-electron masses binds it by roughly 0.053 eV. It isn't known whether the defect can turn negative.", "At a charge of +1, it has 4 C at 1.89 Å and 6 Si at 2.26 Å.", "At a charge of −1 it or the atoms near it can rearrange, but the best such structure that was found seems to miss being stable by 0.75 eV (which isn't settled) where it comes nearest: it has 4 C at 1.89 Å and 6 Si at 2.24 to 2.27 Å.", "From its element at 0 K, whatever else that would form, it costs 0.17 eV less.", "These numbers aren't settled, and are only for information. The charges that came out stable are +1 and 0. With the Fermi level at the valence-band top, the formation energy came out at 2.41 eV at a charge of 0. Counted from the valence-band top, the runs put the level (+1/0) at 2.60 eV.", "With the Fermi level less than 0.19 eV above the valence-band top its energy is below zero, so it would form until it had pushed the Fermi level back.", "The remaining notes are on the crystal's structure and ground state.", "One structure of this formula that might lie lower, SiC (a second form in space group R3m, with 98 atoms in its primitive cell), went uncalculated, so the energy above the hull may be too low."]}, "run_times": {"this_property": ["Our DFT code, r²SCAN single point (16 atoms, 128 k-points): 8 s on 4 vCPUs (AMD EPYC).", "Our DFT code, HSE06 single point (16 atoms, 128 k-points): 29 s on 16 vCPUs (AMD EPYC).", "Our DFT code, r²SCAN single point with band energies (16 atoms, 200 k-points, bands at 4 k-points): 8 s on 4 vCPUs (AMD EPYC).", "Our DFT code, r²SCAN DFPT Γ-point phonons, permittivity and Born charges with their ground state (16 atoms, 128 k-points, further k-points of its own for the field's response): 30 s on 16 vCPUs (AMD EPYC).", "pydefect, finite-size charge corrections, 32 runs: 2 to 4 s each on 4 vCPUs, summing to 89 s.", "Its runs, timed or not, include those on the perfect crystal, and any on an element, but not those behind its hull of competing phases."]}}